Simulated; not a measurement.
{"subject": "Diffusion of Zn in place of Co, with one Co vacancy, along the Σ11 (113)[1-10] symmetric tilt boundary of CoSi2 (fluorite)", "series": ["Vacancies, alone or with a guest, diffusing along the Σ11 (113)[1-10] symmetric tilt boundary of CoSi2 (fluorite), in which the moving element changes", "Diffusion of Zn in place of Co, with one Co vacancy, along grain boundaries of CoSi2 (fluorite), in which the boundary changes"], "method": "Plane-wave PAW r²SCAN, at a cutoff of 510 eV, with no spin–orbit coupling, zero-point energy, tunnelling or entropy. The periodic cell has 180 sites and one defect, 8.4 Å from its images. Its size is fixed, as are the atoms at its second boundary, 12.1 Å away. The perfect crystal's cell has 96 sites, and meshes that are about as dense. A learned potential proposed the defect's forms and the hops between them, some of several atoms at once, within about 4.5 Å of the boundary. An optimiser of ours then relaxed on r²SCAN's forces the forms that might be lowest, and the forms and saddles of the lowest routes, aiming at 0.03 eV/Å, on 4 k-points and with a Gaussian smearing of 0.25 eV. Those runs had no spin. It passed by those of the host's hops that the potential, corrected by the case's DFT results, put about 0.3 eV or more under their route's top. For some lesser hop it found only a path that stays under the route's top, and no saddle. Hops in which atoms pass from site to site in a ring round the cell, or that take an antisite about half its width from the rest of the defect, were left out. Each relaxed hop was traced from end to end, in steps that move no atom by more than about 1 Å, so a short one may have no points but its ends and its top. No frequencies were calculated. Each energy is a single point on 25 k-points, with a search for lower electronic states, extrapolated from a smearing of 0.15 eV. There the program solves a few k-points and interpolates to the rest, and the search's trials take a coarser mesh. The other methods are such single points on r²SCAN's deciding structures, on 25 k-points, scaled to their own volume of CoSi2: PBEsol (390 eV, lengths × 0.9993) and RPBE (390 eV, lengths × 1.0144). Lengths, charges and moments are r²SCAN's. A route is a chain of hops that carries Zn on without end, at least partly along the named direction, and its migration barrier is its highest point over that defect's lowest form. A guest and its vacancy or extra atom travel together, within about half the cell's width, so routes on which they part are left out. Of the host's atoms only Co was sent from site to site, so forms and routes with antisites weren't sought, though any that turned up count. They could raise or lower the barrier. Each migration barrier counts from the lowest state in its own cell, so where the boundary binds the mover it can have a higher one than the crystal and still carry more.", "known_errors": "In random cases without a gap, a second search, twice as hard and on another potential, changed the easiest direction's value by 0.03 eV on average (2% of the mean value), and by over 0.1 eV in 4 of 32, and the other direction's by 0.02 eV on average (1% of the mean value), and by over 0.1 eV in 3 of 32. In tests, mostly of metals' grain boundaries, a new search in a cell of about twice the area changed the easiest direction's value by 0.15 eV on average (8% of the mean value), and by over 0.1 eV in 7 of 12, and the other direction's by 0.13 eV on average (6% of the mean value), and by over 0.1 eV in 3 of 11. One ordered boundary or interface at 0 K isn't a real one, which is more disordered and has many routes. ", "lab_check": "Too few measurements could be compared to pass or fail our migration barriers in conducting compounds. The mean error of r²SCAN was 1.56 eV for 3 loosely measured activation energies of guests in films of TiN (205% of their size, with all of ours too high). Such measurements disagree widely, and a film may have open gaps between its grains.", "clean_boundary": {"method": "r²SCAN", "crystal": "fluorite", "sigma": 11, "disorientation_deg": 50.48, "energy_J_m2": 1.024, "excess_volume_A": 0.06, "roomiest_hole_radius_A": 2.29, "roomiest_hole_radius_in_the_bulk_A": 2.3, "repeat_in_coincidence_cells": 2, "found_by": "A search of 2,272 trials on interatomic potentials, ranked by the learned PET-MAD, varied the grains' slide, the boundary's number of atoms and its repeat, at the crystal's composition. r²SCAN relaxed the lowest candidates, and this is the lowest of those that ended soundly, or the simplest that ties with it."}, "doubts": ["At the boundary a lone Co vacancy's lowest route passes through antisites in r²SCAN. Those weren't sought systematically beside the guest, so the guest's barrier may be too high, and its values don't compare with that vacancy's.", "Some of these results are doubtful; see the notes after them."], "in_the_perfect_crystal": [{"defect": "Zn in place of Co, with one Co vacancy", "searched": {"PET-MAD": {"starts": 108, "forms": 42, "paths": 196}, "r²SCAN": {"forms": 9, "paths": 4}}, "forms": [{"form": "A", "Zn": {"neighbours_A": {"Si": [2.43, 2.43, 2.44, 2.44, 2.45, 2.45, 2.45, 2.45]}, "next_atom_beyond_those_A": 3.7, "Voronoi_volume_A3": 12.6, "from_the_nearest_Co_site_A": 0.0, "Bader_charge_e": -0.4}, "emptiest_Co_site_before_it_was_emptied": {"neighbours_A": {"Si": [2.3, 2.3, 2.3, 2.3, 2.3, 2.3, 2.3, 2.3]}, "next_atom_beyond_those_A": 3.76, "Voronoi_volume_A3": 10.6}, "nearest_atom_to_that_site_now_A": 2.1, "Zn_to_that_A": 3.76, "over_the_lowest_form_eV": {"r²SCAN": 0.0}}, {"form": "B", "Zn": {"neighbours_A": {"Si": [2.44, 2.44, 2.44, 2.44, 2.44, 2.44, 2.45, 2.45]}, "next_atom_beyond_those_A": 3.75, "Voronoi_volume_A3": 12.6, "from_the_nearest_Co_site_A": 0.0, "Bader_charge_e": -0.5}, "emptiest_Co_site_before_it_was_emptied": {"neighbours_A": {"Si": [2.3, 2.3, 2.3, 2.3, 2.3, 2.3, 2.3, 2.3]}, "next_atom_beyond_those_A": 3.76, "Voronoi_volume_A3": 10.6}, "nearest_atom_to_that_site_now_A": 2.26, "Zn_to_that_A": 7.52, "over_the_lowest_form_eV": {"r²SCAN": 0.02}}, {"form": "C", "Zn": {"neighbours_A": {"Si": [2.44, 2.44, 2.46, 2.46, 2.49, 2.49, 2.49, 2.49], "Co": [2.47, 2.47, 2.54, 2.54]}, "next_atom_beyond_those_A": 4.35, "Voronoi_volume_A3": 11.1, "from_the_nearest_Co_site_A": 2.64, "Bader_charge_e": 0.37}, "emptiest_Co_site_before_it_was_emptied": {"neighbours_A": {"Si": [2.3, 2.3, 2.3, 2.3, 2.3, 2.3, 2.3, 2.3]}, "next_atom_beyond_those_A": 3.76, "Voronoi_volume_A3": 10.6}, "nearest_atom_to_that_site_now_A": 2.26, "Zn_to_that_A": 2.68, "over_the_lowest_form_eV": {"r²SCAN": 1.7}}, {"form": "D", "Zn": {"neighbours_A": {"Co": [2.37], "Si": [2.37, 2.4, 2.4, 2.42, 2.45, 2.46, 2.49]}, "next_atom_beyond_those_A": 3.63, "Voronoi_volume_A3": 12.3, "from_the_nearest_Co_site_A": 0.06, "Bader_charge_e": -0.33, "moment_muB": 0.0}, "antisites": ["Co on Si, 2.3 Å from the empty site", "Si on Co, 3.8 Å from the empty site"], "element_of_the_empty_site": "Co", "emptiest_Co_site_before_it_was_emptied": {"neighbours_A": {"Si": [2.3, 2.3, 2.3, 2.3, 2.3, 2.3, 2.3, 2.3]}, "next_atom_beyond_those_A": 3.76, "Voronoi_volume_A3": 10.6}, "nearest_atom_to_that_site_now_A": 0.09, "Zn_to_that_A": 3.76, "host_atoms_well_off_their_sites": 2, "over_the_lowest_form_eV": {"r²SCAN": 2.11}}], "main_hops": [{"hop": 1, "between_forms": ["A", "C"], "atoms_that_move_A": [["Zn", 2.68]], "Zn_at_the_top": {"neighbours_A": {"Si": [2.25, 2.25, 2.28, 2.28]}, "next_atom_beyond_those_A": 2.62, "Voronoi_volume_A3": 13.6, "Bader_charge_e": 0.02}, "top_over_its_two_ends_eV": {"r²SCAN": [2.2, 0.5]}, "top_over_the_lowest_form_eV": {"r²SCAN": 2.2}}, {"hop": 2, "between_forms": ["D", "D"], "atoms_that_move_A": [["Si", 1.88], ["Si", 1.88]], "Si_at_the_top": {"neighbours_A": {"Co": [2.18], "Si": [2.32, 2.33, 2.49, 2.53, 2.61, 2.73]}, "next_atom_beyond_those_A": 3.01, "Voronoi_volume_A3": 14.0, "Bader_charge_e": -0.03}, "top_over_its_two_ends_eV": {"r²SCAN": [0.43, 0.43]}, "top_over_the_lowest_form_eV": {"r²SCAN": 2.55}}], "lowest_route_in_any_direction": {"hops_in_a_repeat": 16, "repeat_A": 5.31, "highest_hop": 2, "migration_barrier_eV": {"r²SCAN": 2.55, "PBEsol": 2.4, "RPBE": 2.08}}}], "at_the_boundary": [{"defect": "Zn in place of Co, with one Co vacancy", "searched": {"PET-MAD": {"starts": 649, "forms": 365, "paths": 779}, "r²SCAN": {"forms": 32, "paths": 16, "further_tops_looked_at": 12}}, "forms": [{"form": "A", "Zn": {"height_A": 0.03, "neighbours_A": {"Si": [2.51, 2.58, 2.58, 2.6, 2.62, 2.64, 2.66, 2.73, 2.81], "Co": [2.58]}, "next_atom_beyond_those_A": 3.54, "Voronoi_volume_A3": 14.7, "from_the_nearest_Co_site_A": 0.12, "moment_muB": -0.0}, "emptiest_Co_site_before_it_was_emptied": {"height_A": 1.31, "neighbours_A": {"Si": [2.29, 2.31, 2.32, 2.34, 2.35, 2.39, 2.47], "Co": [2.54, 2.62, 2.64, 2.73, 2.73]}, "next_atom_beyond_those_A": 3.49, "Voronoi_volume_A3": 10.9}, "nearest_atom_to_that_site_now_A": 2.11, "Zn_to_that_A": 6.05, "over_the_lowest_form_eV": {"r²SCAN": 0.0}}, {"form": "B", "Zn": {"height_A": 0.06, "neighbours_A": {"Si": [2.4, 2.47, 2.6, 2.63, 2.79, 2.79, 2.84, 2.87], "Co": [2.42, 2.66, 2.94, 3.0]}, "next_atom_beyond_those_A": 3.3, "Voronoi_volume_A3": 14.1, "from_the_nearest_Co_site_A": 2.28}, "emptiest_Co_site_before_it_was_emptied": {"height_A": 1.31, "neighbours_A": {"Si": [2.29, 2.31, 2.32, 2.34, 2.35, 2.39, 2.47], "Co": [2.54, 2.62, 2.64, 2.73, 2.73]}, "next_atom_beyond_those_A": 3.49, "Voronoi_volume_A3": 10.9}, "nearest_atom_to_that_site_now_A": 2.08, "Zn_to_that_A": 4.35, "over_the_lowest_form_eV": {"r²SCAN": 0.06}}, {"form": "C", "Zn": {"height_A": 0.03, "neighbours_A": {"Si": [2.45, 2.59, 2.6, 2.6, 2.61, 2.63, 2.65, 2.66, 2.71]}, "next_atom_beyond_those_A": 3.73, "Voronoi_volume_A3": 15.3, "from_the_nearest_Co_site_A": 0.18}, "emptiest_Co_site_before_it_was_emptied": {"height_A": 1.31, "neighbours_A": {"Si": [2.29, 2.31, 2.32, 2.34, 2.35, 2.39, 2.47], "Co": [2.54, 2.62, 2.64, 2.73, 2.73]}, "next_atom_beyond_those_A": 3.49, "Voronoi_volume_A3": 10.9}, "nearest_atom_to_that_site_now_A": 2.23, "Zn_to_that_A": 2.7, "over_the_lowest_form_eV": {"r²SCAN": 0.1}}, {"form": "D", "Zn": {"height_A": 2.04, "neighbours_A": {"Si": [2.3, 2.31, 2.44, 2.46, 2.46, 2.48, 2.48, 2.6]}, "next_atom_beyond_those_A": 3.56, "Voronoi_volume_A3": 12.6, "from_the_nearest_Co_site_A": 0.06}, "emptiest_Co_site_before_it_was_emptied": {"height_A": 1.31, "neighbours_A": {"Si": [2.29, 2.31, 2.32, 2.34, 2.35, 2.39, 2.47], "Co": [2.54, 2.62, 2.64, 2.73, 2.73]}, "next_atom_beyond_those_A": 3.49, "Voronoi_volume_A3": 10.9}, "nearest_atom_to_that_site_now_A": 2.11, "Zn_to_that_A": 4.25, "host_atoms_well_off_their_sites": 1, "over_the_lowest_form_eV": {"r²SCAN": 1.24}}, {"form": "E", "Zn": {"height_A": 2.17, "neighbours_A": {"Co": [2.37], "Si": [2.37, 2.39, 2.4, 2.4, 2.43, 2.43, 2.64]}, "next_atom_beyond_those_A": 3.05, "Voronoi_volume_A3": 12.7, "from_the_nearest_Co_site_A": 0.28}, "emptiest_Co_site_before_it_was_emptied": {"height_A": 1.31, "neighbours_A": {"Si": [2.29, 2.31, 2.32, 2.34, 2.35, 2.39, 2.47], "Co": [2.54, 2.62, 2.64, 2.73, 2.73]}, "next_atom_beyond_those_A": 3.49, "Voronoi_volume_A3": 10.9}, "nearest_atom_to_that_site_now_A": 2.17, "Zn_to_that_A": 4.27, "host_atoms_well_off_their_sites": 1, "over_the_lowest_form_eV": {"r²SCAN": 1.53}}, {"form": "F", "Zn": {"height_A": 0.05, "neighbours_A": {"Si": [2.49, 2.54, 2.54, 2.59, 2.67, 2.67, 2.68, 2.79, 2.82], "Co": [2.55]}, "next_atom_beyond_those_A": 3.86, "Voronoi_volume_A3": 14.6, "from_the_nearest_Co_site_A": 0.14}, "emptiest_Co_site_before_it_was_emptied": {"height_A": 0.03, "neighbours_A": {"Si": [2.37, 2.4, 2.43, 2.45, 2.46, 2.49, 2.52, 2.56, 2.58], "Co": [2.73]}, "next_atom_beyond_those_A": 3.63, "Voronoi_volume_A3": 12.2}, "nearest_atom_to_that_site_now_A": 2.36, "Zn_to_that_A": 3.5, "over_the_lowest_form_eV": {"r²SCAN": 1.9}}, {"form": "G", "Zn": {"height_A": 0.1, "neighbours_A": {"Co": [2.34, 2.37], "Si": [2.38, 2.4, 2.52, 2.54]}, "next_atom_beyond_those_A": 2.86, "Voronoi_volume_A3": 13.7, "from_the_nearest_Co_site_A": 1.24}, "emptiest_Co_site_before_it_was_emptied": {"height_A": 2.07, "neighbours_A": {"Si": [2.2, 2.21, 2.31, 2.33, 2.34, 2.35, 2.37, 2.44], "Co": [2.64]}, "next_atom_beyond_those_A": 3.65, "Voronoi_volume_A3": 10.5}, "nearest_atom_to_that_site_now_A": 1.91, "Zn_to_that_A": 5.98, "over_the_lowest_form_eV": {"r²SCAN": 1.95}}, {"form": "H", "Zn": {"height_A": 0.01, "neighbours_A": {"Si": [2.47, 2.53, 2.54, 2.6, 2.65, 2.69, 2.74, 2.76, 2.79], "Co": [2.54]}, "next_atom_beyond_those_A": 3.84, "Voronoi_volume_A3": 14.7, "from_the_nearest_Co_site_A": 0.16, "moment_muB": -0.0}, "emptiest_Co_site_before_it_was_emptied": {"height_A": 0.07, "neighbours_A": {"Si": [2.4, 2.42, 2.42, 2.43, 2.44, 2.46, 2.53, 2.55, 2.64], "Co": [2.73]}, "next_atom_beyond_those_A": 3.63, "Voronoi_volume_A3": 12.2}, "nearest_atom_to_that_site_now_A": 2.34, "Zn_to_that_A": 3.48, "over_the_lowest_form_eV": {"r²SCAN": 2.0}}, {"form": "I", "Zn": {"height_A": 0.02, "neighbours_A": {"Si": [2.46, 2.56, 2.58, 2.61, 2.62, 2.65, 2.69, 2.72, 2.9], "Co": [2.66]}, "next_atom_beyond_those_A": 3.74, "Voronoi_volume_A3": 15.1, "from_the_nearest_Co_site_A": 0.15}, "emptiest_Co_site_before_it_was_emptied": {"height_A": 1.31, "neighbours_A": {"Si": [2.29, 2.31, 2.32, 2.34, 2.35, 2.39, 2.47], "Co": [2.54, 2.62, 2.64, 2.73, 2.73]}, "next_atom_beyond_those_A": 3.49, "Voronoi_volume_A3": 10.9}, "nearest_atom_to_that_site_now_A": 2.23, "Zn_to_that_A": 2.71, "host_atoms_well_off_their_sites": 1, "over_the_lowest_form_eV": {"r²SCAN": 2.17}}], "main_hops": [{"hop": 1, "between_forms": ["F", "H"], "atoms_that_move_A": [["Zn", 3.35]], "Zn_at_the_top": {"height_A": 0.26, "neighbours_A": {"Si": [2.16, 2.44, 2.61, 2.62], "Co": [2.19]}, "next_atom_beyond_those_A": 2.99, "Voronoi_volume_A3": 16.9, "moment_muB": -0.0}, "top_over_its_two_ends_eV": {"r²SCAN": [1.37, 1.28]}, "top_over_the_lowest_form_eV": {"r²SCAN": 3.28}}, {"hop": 2, "between_forms": ["I", "G"], "atoms_that_move_A": [["Co", 2.54], ["Zn", 2.23]], "Zn_at_the_top": {"height_A": 0.04, "neighbours_A": {"Si": [2.33, 2.37, 2.37], "Co": [2.39]}, "next_atom_beyond_those_A": 2.73, "Voronoi_volume_A3": 15.0, "moment_muB": 0.0}, "top_over_its_two_ends_eV": {"r²SCAN": [1.39, 1.61]}, "top_over_the_lowest_form_eV": {"r²SCAN": 3.56}}, {"hop": 3, "between_forms": ["C", "I"], "atoms_that_move_A": [["Co", 2.31]], "Co_at_the_top": {"height_A": 0.67, "neighbours_A": {"Si": [2.14, 2.19, 2.2, 2.23, 2.31]}, "next_atom_beyond_those_A": 2.62, "Voronoi_volume_A3": 12.5, "moment_muB": 0.66}, "top_over_its_two_ends_eV": {"r²SCAN": [3.62, 1.54]}, "top_over_the_lowest_form_eV": {"r²SCAN": 3.72}}, {"hop": 4, "between_forms": ["E", "D"], "atoms_that_move_A": [["Co", 2.79], ["Co", 2.68]], "Co_at_the_top": {"height_A": 0.07, "neighbours_A": {"Si": [2.2, 2.22, 2.26, 2.52, 2.58, 2.59], "Co": [2.28, 2.83]}, "next_atom_beyond_those_A": 3.21, "Voronoi_volume_A3": 12.5, "moment_muB": 0.41}, "top_over_its_two_ends_eV": {"r²SCAN": [2.33, 2.62]}, "top_over_the_lowest_form_eV": {"r²SCAN": 3.85}}], "lowest_route_along_[1-10]": {"hops_in_a_repeat": 7, "repeat_A": {"[1-10]": 7.52, "[33-2]": 0.0}, "highest_hop": 1, "migration_barrier_eV": {"r²SCAN": 3.28, "PBEsol": 3.27, "RPBE": 2.96}}, "lowest_route_along_[33-2]": {"hops_in_a_repeat": 15, "repeat_A": {"[1-10]": 1.88, "[33-2]": 6.23}, "highest_hop": 4, "migration_barrier_eV": {"r²SCAN": 3.85, "PBEsol": 3.99, "RPBE": 3.6}}}], "result": {"in the perfect crystal": {"migration_barrier_eV": {"r²SCAN": 2.55, "PBEsol": 2.4, "RPBE": 2.08}}, "along [1-10]": {"migration_barrier_eV": {"r²SCAN": 3.28, "PBEsol": 3.27, "RPBE": 2.96}}, "along [33-2]": {"migration_barrier_eV": {"r²SCAN": 3.85, "PBEsol": 3.99, "RPBE": 3.6}}, "segregation_energy_eV_negative_if_bound": {"r²SCAN": -2.12, "PBEsol": -1.98, "RPBE": -2.0}, "easiest_top_over_the_lowest_state_in_the_perfect_crystal_eV": {"r²SCAN": 1.16, "PBEsol": 1.29, "RPBE": 0.96}, "easiest_direction_less_the_perfect_crystal_eV": {"r²SCAN": 0.73, "PBEsol": 0.87, "RPBE": 0.89}, "agreement": "The methods agree on the sign. In r²SCAN, PBEsol and RPBE the migration barrier is higher along the boundary. They span 0.16 eV, or 18% of the largest.", "with_the_segregation_energy_counted": {"about": "That difference plus the segregation energy is the change in the activation energy of the flux that this defect carries, while it's dilute and in equilibrium with the perfect crystal. A strongly bound one soon fills its sites, and then gains less. Another defect may carry more.", "easiest_direction_less_the_perfect_crystal_eV": {"r²SCAN": -1.39, "PBEsol": -1.11, "RPBE": -1.11}, "agreement": "The methods agree on the sign. In r²SCAN, PBEsol and RPBE that flux has a lower activation energy along the boundary. They span 0.28 eV, or 20% of the largest."}, "log10_rates": {"about": "The common logarithm of (kT/h) exp(−E/kT), per second, with that migration barrier as E. The prefactor is assumed, and entropies and correlation are left out, so it may be off by a few powers of ten. It's for a defect that is already there.", "at_100_C": {"easiest direction": {"r²SCAN": -31.4, "PBEsol": -31.3, "RPBE": -27.1, "spread": 4.3}, "perfect crystal": {"r²SCAN": -21.5, "PBEsol": -19.5, "RPBE": -15.2, "spread": 6.3}}, "at_400_C": {"easiest direction": {"r²SCAN": -11.4, "PBEsol": -11.3, "RPBE": -9.0, "spread": 2.4}, "perfect crystal": {"r²SCAN": -5.9, "PBEsol": -4.8, "RPBE": -2.4, "spread": 3.5}}}}, "structures": {"of": "Zn in place of Co, with one Co vacancy, at the boundary, relaxed in r²SCAN", "cell_A": [[9.3966, 6.233, 0.0], [-5.638, 6.233, 0.0], [0.0, 0.0, 24.167]], "boundary_at_z_A": 12.08, "symbols": "Si Si Si Si Si Si Si Si Si Si Si Si Si Si Si Si Si Si Si Si Co Co Co Co Co Co Si Si Si Si Si Si Si Si Si Si Si Si Si Si Si Si Si Si Si Si Si Si Si Si Si Si Si Si Si Si Si Si Si Si Si Si Si Si Si Si Si Si Si Si Si Si Si Si Si Si Si Si Si Si Si Si Si Si Si Si Si Si Si Si Si Si Si Si Si Si Si Si Si Si Si Si Si Si Si Si Si Si Si Si Si Si Si Si Si Si Si Si Si Si Si Si Si Si Si Si Co Co Co Co Co Co Co Co Co Co Co Co Co Co Co Co Co Co Co Co Co Co Co Co Co Co Co Co Co Co Co Co Co Co Co Co Co Co Co Co Co Co Co Co Co Co Co Co Co Co Co Co Zn", "lowest_form_A": [[5.77, 3.02, 0.04], [1.75, 3.0, 0.04], [3.74, 4.72, 1.1], [7.53, 4.78, 1.14], [3.75, 0.21, 1.38], [7.53, 0.15, 1.49], [1.9, 6.19, 22.57], [3.75, 0.09, 22.69], [7.52, 4.69, 23.04], [3.75, 4.53, 23.04], [7.65, 9.26, 0.04], [3.63, 9.23, 0.04], [5.62, 10.95, 1.1], [9.41, 11.02, 1.14], [5.63, 6.44, 1.38], [9.41, 6.39, 1.49], [3.78, 12.42, 22.57], [5.63, 6.33, 22.69], [9.4, 10.92, 23.04], [5.63, 10.76, 23.04], [7.51, 2.23, 22.85], [1.81, 0.6, 24.09], [5.7, 0.65, 24.14], [9.39, 8.46, 22.85], [3.69, 6.83, 24.09], [7.58, 6.89, 24.14], [5.64, 1.8, 2.29], [1.88, 1.76, 2.29], [3.77, 3.48, 3.27], [7.5, 3.49, 3.29], [1.88, 5.19, 4.04], [5.64, 5.19, 4.05], [1.88, 0.63, 4.71], [5.63, 0.65, 4.74], [3.76, 2.31, 5.54], [7.52, 2.33, 5.56], [1.88, 4.03, 6.4], [5.64, 4.06, 6.45], [3.78, 5.73, 7.23], [7.53, 5.72, 7.27], [7.52, 1.18, 7.92], [3.75, 1.18, 7.96], [1.89, 2.83, 8.66], [5.62, 2.9, 8.73], [7.51, 4.61, 9.74], [3.83, 4.61, 9.68], [7.59, 0.1, 10.37], [5.63, 6.16, 10.62], [1.88, 1.51, 10.94], [5.61, 1.71, 10.93], [3.53, 3.31, 12.11], [7.57, 3.3, 12.06], [5.67, 1.61, 13.18], [1.88, 1.45, 13.22], [5.61, 6.1, 13.46], [1.94, 6.23, 13.69], [3.77, 4.49, 14.37], [7.51, 4.56, 14.34], [5.62, 2.81, 15.37], [1.9, 2.76, 15.39], [7.52, 1.09, 16.13], [3.76, 1.07, 16.14], [7.51, 5.61, 16.81], [3.76, 5.61, 16.85], [5.63, 3.95, 17.63], [1.88, 3.93, 17.66], [7.52, 2.21, 18.52], [3.77, 2.2, 18.53], [5.64, 0.53, 19.33], [1.87, 0.52, 19.34], [1.88, 5.06, 20.05], [5.64, 5.06, 20.05], [7.51, 3.4, 20.76], [3.77, 3.36, 20.83], [1.95, 1.63, 21.77], [5.56, 1.65, 21.79], [7.52, 8.03, 2.28], [3.76, 8.0, 2.29], [5.64, 9.72, 3.27], [9.38, 9.71, 3.28], [3.76, 11.42, 4.05], [7.52, 11.43, 4.05], [3.77, 6.88, 4.73], [7.51, 6.88, 4.73], [5.64, 8.55, 5.54], [9.4, 8.55, 5.54], [3.76, 10.28, 6.45], [7.51, 10.27, 6.42], [5.62, 11.94, 7.25], [9.4, 11.97, 7.21], [9.4, 7.39, 7.94], [5.64, 7.41, 7.94], [3.77, 9.11, 8.72], [7.51, 9.08, 8.72], [9.35, 10.71, 9.44], [5.64, 10.78, 9.74], [9.42, 6.11, 10.6], [7.51, 12.43, 10.47], [3.76, 7.91, 10.92], [7.55, 7.87, 10.93], [5.74, 9.45, 12.06], [9.62, 9.25, 12.12], [7.52, 7.77, 13.19], [3.76, 7.86, 13.17], [7.5, 12.33, 13.64], [3.78, 12.27, 13.5], [5.63, 10.7, 14.37], [9.38, 10.62, 14.53], [7.51, 8.98, 15.39], [3.78, 9.02, 15.38], [9.39, 7.29, 16.17], [5.64, 7.31, 16.14], [9.4, 11.86, 16.85], [5.63, 11.84, 16.85], [7.51, 10.16, 17.67], [3.76, 10.17, 17.64], [9.4, 8.43, 18.53], [5.63, 8.43, 18.54], [7.52, 6.75, 19.34], [3.75, 6.75, 19.34], [3.75, 11.3, 20.05], [7.52, 11.3, 20.05], [9.39, 9.62, 20.77], [5.64, 9.58, 20.83], [3.83, 7.86, 21.77], [7.44, 7.88, 21.79], [5.65, 4.11, 2.03], [1.87, 4.04, 2.05], [3.76, 1.2, 3.45], [7.52, 1.21, 3.49], [3.77, 4.62, 5.24], [7.52, 4.63, 5.27], [1.88, 1.72, 6.72], [5.63, 1.76, 6.76], [5.66, 5.18, 8.53], [1.9, 5.15, 8.45], [7.5, 2.32, 9.97], [3.71, 2.33, 10.02], [7.54, 5.68, 12.03], [3.62, 5.72, 12.04], [3.76, 2.19, 14.1], [7.52, 2.29, 14.14], [5.62, 5.09, 15.54], [1.88, 5.05, 15.58], [5.64, 1.64, 17.33], [1.89, 1.63, 17.35], [7.52, 4.51, 18.81], [3.76, 4.5, 18.86], [3.76, 1.06, 20.6], [7.52, 1.08, 20.59], [1.85, 3.91, 22.08], [5.66, 3.96, 22.1], [7.52, 10.34, 2.03], [3.75, 10.28, 2.05], [5.64, 7.44, 3.45], [9.39, 7.44, 3.47], [5.64, 10.85, 5.25], [9.39, 10.85, 5.24], [3.76, 7.98, 6.74], [7.52, 7.98, 6.74], [7.49, 11.38, 8.49], [3.76, 11.38, 8.55], [9.44, 8.48, 9.98], [5.65, 8.48, 9.98], [11.19, 10.32, 10.76], [5.73, 11.83, 12.06], [5.64, 8.41, 14.12], [9.41, 8.38, 14.16], [7.5, 11.27, 15.6], [3.76, 11.29, 15.56], [7.51, 7.86, 17.36], [3.76, 7.87, 17.34], [9.4, 10.74, 18.83], [5.63, 10.73, 18.87], [5.64, 7.3, 20.6], [9.4, 7.31, 20.6], [3.73, 10.14, 22.08], [7.54, 10.19, 22.1], [0.08, 5.52, 12.05]], "top_of_the_easiest_route_A": [[5.77, 3.02, 0.04], [1.75, 3.0, 0.04], [3.74, 4.72, 1.1], [7.53, 4.78, 1.14], [3.75, 0.21, 1.38], [7.53, 0.15, 1.49], [1.9, 6.19, 22.57], [3.75, 0.09, 22.69], [7.52, 4.69, 23.04], [3.75, 4.53, 23.04], [7.65, 9.26, 0.04], [3.63, 9.23, 0.04], [5.62, 10.95, 1.1], [9.41, 11.02, 1.14], [5.63, 6.44, 1.38], [9.41, 6.39, 1.49], [3.78, 12.42, 22.57], [5.63, 6.33, 22.69], [9.4, 10.92, 23.04], [5.63, 10.76, 23.04], [7.51, 2.23, 22.85], [1.81, 0.6, 24.09], [5.7, 0.65, 24.14], [9.39, 8.46, 22.85], [3.69, 6.83, 24.09], [7.58, 6.89, 24.14], [5.63, 1.79, 2.27], [1.88, 1.76, 2.28], [3.77, 3.48, 3.25], [7.5, 3.46, 3.26], [1.87, 5.18, 4.03], [5.63, 5.19, 4.03], [1.89, 0.64, 4.7], [5.63, 0.65, 4.72], [3.76, 2.31, 5.53], [7.5, 2.31, 5.52], [1.88, 4.04, 6.41], [5.63, 4.03, 6.39], [3.73, 5.71, 7.21], [7.5, 5.73, 7.15], [7.51, 1.16, 7.91], [3.75, 1.19, 7.95], [1.88, 2.86, 8.67], [5.61, 2.87, 8.7], [7.47, 4.54, 9.45], [3.82, 4.6, 9.65], [7.46, 0.04, 10.48], [5.66, 6.16, 10.48], [1.87, 1.44, 10.96], [5.62, 1.73, 10.95], [3.69, 3.28, 12.12], [7.77, 3.1, 12.07], [5.64, 1.58, 13.19], [1.86, 1.51, 13.21], [5.65, 6.12, 13.61], [1.87, 6.11, 13.54], [3.76, 4.5, 14.4], [7.53, 4.46, 14.57], [5.63, 2.79, 15.39], [1.9, 2.84, 15.4], [7.52, 1.11, 16.16], [3.76, 1.11, 16.17], [7.48, 5.65, 16.92], [3.76, 5.63, 16.87], [5.63, 3.95, 17.68], [1.89, 3.98, 17.66], [7.52, 2.21, 18.55], [3.77, 2.22, 18.55], [5.65, 0.54, 19.35], [1.88, 0.54, 19.36], [1.88, 5.08, 20.06], [5.64, 5.08, 20.08], [7.51, 3.39, 20.79], [3.76, 3.36, 20.84], [1.95, 1.63, 21.78], [5.56, 1.65, 21.8], [7.52, 8.03, 2.28], [3.76, 8.0, 2.28], [5.65, 9.7, 3.24], [9.39, 9.72, 3.27], [3.76, 11.42, 4.02], [7.53, 11.43, 4.03], [3.76, 6.86, 4.68], [7.51, 6.88, 4.72], [5.65, 8.54, 5.51], [9.4, 8.56, 5.53], [3.76, 10.24, 6.33], [7.52, 10.28, 6.4], [5.65, 11.96, 7.16], [9.41, 11.96, 7.22], [9.4, 7.43, 7.89], [5.64, 7.39, 7.91], [3.76, 9.03, 8.57], [7.53, 9.11, 8.72], [9.34, 10.84, 9.64], [5.69, 10.78, 9.48], [9.37, 6.31, 10.2], [7.55, 12.46, 10.48], [3.77, 7.72, 10.9], [7.54, 7.79, 10.92], [5.36, 9.34, 12.06], [9.5, 9.59, 12.13], [7.52, 7.75, 13.18], [3.76, 7.7, 13.21], [7.54, 12.38, 13.61], [3.73, 12.65, 14.09], [5.63, 10.71, 14.58], [9.39, 10.82, 14.42], [7.49, 9.06, 15.4], [3.76, 9.03, 15.43], [9.4, 7.4, 16.27], [5.63, 7.33, 16.15], [9.41, 11.88, 16.85], [5.66, 11.89, 16.95], [7.51, 10.2, 17.69], [3.76, 10.15, 17.75], [9.39, 8.47, 18.57], [5.63, 8.45, 18.57], [7.52, 6.77, 19.36], [3.75, 6.77, 19.36], [3.75, 11.31, 20.08], [7.53, 11.32, 20.08], [9.39, 9.64, 20.78], [5.65, 9.59, 20.86], [3.83, 7.86, 21.78], [7.44, 7.88, 21.8], [5.64, 4.1, 2.02], [1.87, 4.04, 2.04], [3.76, 1.2, 3.44], [7.51, 1.2, 3.46], [3.76, 4.61, 5.22], [7.5, 4.61, 5.2], [1.88, 1.74, 6.71], [5.63, 1.74, 6.74], [5.62, 5.15, 8.44], [1.87, 5.16, 8.49], [7.52, 2.29, 9.96], [3.71, 2.32, 10.0], [1.89, 4.02, 10.8], [3.82, 5.62, 12.07], [3.74, 2.21, 14.14], [7.54, 2.23, 14.14], [5.62, 5.07, 15.6], [1.89, 5.11, 15.58], [5.64, 1.66, 17.36], [1.89, 1.69, 17.38], [7.51, 4.52, 18.87], [3.76, 4.51, 18.88], [3.76, 1.08, 20.61], [7.52, 1.08, 20.61], [1.85, 3.91, 22.09], [5.66, 3.96, 22.11], [7.52, 10.34, 2.02], [3.75, 10.27, 2.04], [5.64, 7.43, 3.43], [9.4, 7.44, 3.48], [5.65, 10.84, 5.2], [9.4, 10.86, 5.24], [3.76, 7.94, 6.68], [7.52, 7.99, 6.74], [7.54, 11.41, 8.46], [3.75, 11.37, 8.34], [9.44, 8.6, 10.0], [5.65, 8.49, 9.96], [3.77, 10.15, 10.52], [9.38, 11.93, 12.02], [5.63, 8.48, 14.12], [9.39, 8.6, 14.17], [7.52, 11.34, 15.62], [3.76, 11.3, 15.77], [7.5, 7.91, 17.36], [3.76, 7.87, 17.37], [9.4, 10.77, 18.84], [5.65, 10.74, 18.91], [5.64, 7.3, 20.61], [9.4, 7.32, 20.6], [3.73, 10.14, 22.09], [7.54, 10.2, 22.11], [9.39, 5.14, 12.34]]}, "notes_on_the_results": {"doubts": ["For Zn in place of Co, with one Co vacancy, at the boundary: its route along [33-2] passes a form with an atom on another element's site, and such routes weren't sought systematically.", "For Zn in place of Co, with one Co vacancy, in the perfect crystal: its route in any direction passes a form with an atom on another element's site, and such routes weren't sought systematically."]}, "run_times": ["search for forms and paths on the learned potential PET-MAD (179 atoms): 23,915 s on 16 vCPUs (AMD EPYC 9755).", "r²SCAN relaxations of forms, paths and saddles in the DFT code, 16 runs (179 atoms): 10 to 239 s each on one H100.", "force constants on the learned potential PET-MAD, from which DFT's optimiser starts, 13 runs (179 atoms): 100 to 637 s each on 8 vCPUs (AMD EPYC 9755).", "search for forms and paths on the learned potential PET-MAD, 18 runs (95 to 179 atoms): 1 to 3,889 s each on 8 vCPUs (AMD EPYC 9755, AMD EPYC 9845).", "r²SCAN single point, with a search for lower electronic states, in the DFT code, 24 runs (95 to 180 atoms): 40 to 118 s each on one H100.", "PBEsol stresses of the perfect crystal, for its lattice, in the DFT code (3 atoms): 6 s on 16 vCPUs (AMD EPYC).", "PBEsol single point, with a search for lower electronic states, in the DFT code, 15 runs (179 to 180 atoms): 22 to 31 s each on one H100.", "RPBE stresses of the perfect crystal, for its lattice, in the DFT code (3 atoms): 6 s on 16 vCPUs (AMD EPYC).", "RPBE single point, with a search for lower electronic states, in the DFT code, 14 runs (179 atoms): 23 to 47 s each on one H100.", "RPBE single point, with a search for lower electronic states, in the DFT code (180 atoms): 26 s on one H200.", "r²SCAN relaxations of forms, paths and saddles in the DFT code, 11 runs (95 atoms): 251 to 3,834 s each on 8 vCPUs (AMD EPYC 9755).", "r²SCAN single point, with a search for lower electronic states, in the DFT code, 6 runs (95 to 96 atoms): 340 to 911 s each on 8 vCPUs (AMD EPYC, AMD EPYC 9755).", "r²SCAN single point, with a search for lower electronic states, in the DFT code, in which at least one calculation stopped for want of memory (95 atoms): 926 s on 8 vCPUs (AMD EPYC 9755).", "PBEsol single point, with a search for lower electronic states, in the DFT code, 4 runs (95 to 96 atoms): 149 to 325 s each on 8 vCPUs (AMD EPYC, AMD EPYC 9755, AMD EPYC 9845).", "RPBE single point, with a search for lower electronic states, in the DFT code, 4 runs (95 to 96 atoms): 137 to 313 s each on 8 vCPUs (AMD EPYC, AMD EPYC 9755)."]}